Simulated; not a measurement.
{"formula": "Hf3Rh4", "space_group": "R-3", "property": "relaxed structure and formation energy", "method": {"name": "r²SCAN", "program": "dft", "known_error": "On alloys and other crystals with few anions or none in our tests, it missed measured formation enthalpies by 0.05 eV per atom and volumes by 1.5% on average. Its competing phases and elements may have used any of our builds. Put on one zero, their energies agreed within 0.13 meV per atom in nine of ten, but about one magnetic run in fifty ended in another state."}, "notes": ["A learned potential took the relaxation's first steps, and DFT finished it. No distortion of lower symmetry was looked for, except any that an order of spins or orbitals brings, so the crystal may be unstable against one.", "The values with spin–orbit coupling rest on a further run, with no atom moved. All the others leave it out.", "The hull is built from a list of measured and predicted phases of these elements, in the same method. Most of those were relaxed by a learned potential and then loosely by DFT, which in a few left the potential's cell as it was.", "In our tests the cohesive energies of 22 transition metals missed by 0.4 eV per atom on average, and a compound carries its elements' errors in proportion.", "The states at the Fermi level are averaged over about 0.1 eV.", "A label such as Rh1 counts that element's sites, in the structure's order.", "The formation energy is relative to hcp Hf and fcc Rh.", "Our list of phases has no other structure of this formula, so none was compared."], "structure": {"cell": {"a": 12.065, "c": 5.54}, "sites": [["Hf", "18f", 0.0394, 0.2173, 0.2193], ["Rh", "3a", 0, 0, 0], ["Rh", "3b", 0, 0, 0.5], ["Rh", "18f", 0.0449, 0.252, 0.705]], "relaxed_in": "r²SCAN", "before_relaxation": {"source": "a calculated one from the Alexandria database", "space_group": "R-3", "cell": {"a": 12.134, "c": 5.572}, "sites": [["Hf", "18f", 0.0397, 0.2176, 0.2182], ["Rh", "3a", 0, 0, 0], ["Rh", "3b", 0, 0, 0.5], ["Rh", "18f", 0.0451, 0.2522, 0.7042]]}}, "values": {"formation_energy_eV_per_atom": -0.936, "energy_above_hull_meV_per_atom": 11, "cohesive_energy_eV_per_atom": 6.77, "band_gap_eV": 0.0, "states_at_fermi_level_per_eV_per_atom": 0.59, "unenhanced_sommerfeld_coefficient_mJ_per_K2_per_mol_of_atoms": 1.38, "density_g_per_cm3": 13.51, "volume_Å3_per_atom": 16.63, "magnetic_order": "none", "formation_energy_with_spin_orbit_eV_per_atom": -0.941, "band_gap_with_spin_orbit_eV": 0.0, "states_at_fermi_level_with_spin_orbit_per_eV_per_atom": 0.59, "dimensions_of_bonding": 3, "is_polar": false, "nearest_neighbours_Å": {"Hf–Rh": 2.66, "Rh–Rh": 2.77}, "neighbours": {"Hf": "9 Rh at 2.66 to 3.10 Å and 5 Hf (1 at 3.20, 2 at 3.43 and 2 at 3.46 Å)", "Rh1": "6 Hf at 2.71 Å and 2 Rh at 2.77 Å", "Rh2": "8 Rh (2 at 2.77 and 6 at 3.03 Å) and 6 Hf at 2.88 Å", "Rh3": "7 Hf at 2.66 to 3.10 Å and 4 Rh (3 at 2.96 and 1 at 3.03 Å)"}, "lowest_mixture_of_other_formulas": [{"formula": "Hf2Rh3", "space_group": "C2/m", "share_of_atoms": 0.714, "formation_energy_eV_per_atom": -0.948, "structure_is_by_analogy": true}, {"formula": "HfRh", "space_group": "Cmcm", "share_of_atoms": 0.286, "formation_energy_eV_per_atom": -0.946, "structure_is_by_analogy": true}], "energy_above_that_mixture_meV_per_atom": 11}, "notes_on_the_results": {"notes": ["The relaxed crystal is itself among the listed phases, one from Alexandria.", "No lower state came from starting with parallel or opposed spins."]}, "run_times": {"relaxation_and_ground_state": ["The learned potential PET-MAD, first guess at the structure, which DFT may not use (14 atoms): 21 s on 4 vCPUs (Intel Xeon).", "r²SCAN single point, 4 runs (spin-polarised): from 10 s (14 atoms, 54 k-points) to 37 s (28 atoms, 100 k-points, light settings) on 16 vCPUs, summing to 94 s.", "r²SCAN single point, 2 runs (14 atoms, 135 k-points, spin-polarised, light settings): 3 to 4 s each on one H100 GPU.", "r²SCAN single point, 7 runs (14 atoms): from 12 s (135 k-points, light settings) to 72 s (135 k-points, spin-polarised, light settings) on 4 vCPUs, summing to 4.0 min.", "r²SCAN relaxation (14 atoms, 175 k-points, 6 steps): 80 s on 4 vCPUs (Intel Xeon Platinum 8259CL).", "r²SCAN single point with band energies (14 atoms, 224 k-points, bands at 192 k-points): 14 s on 16 vCPUs (AMD EPYC).", "r²SCAN single point with density of states (14 atoms, 112 k-points, 896-point k-mesh for the density of states): 53 s on 4 vCPUs (Intel Xeon Platinum 8488C).", "r²SCAN+SOC single point with density of states (14 atoms, 112 k-points, 896-point k-mesh for the density of states): 5 s on one H100 GPU.", "Together these used 55 vCPU-minutes and 12 s of an H100."]}}